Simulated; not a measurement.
{"reaction": "La(OEt)3 + H2O → La(OH)(OEt)2 + EtOH", "what": "Exchange of OEt in triethoxolanthanum with H2O, in the gas", "ligands": {"OEt": "ethoxo", "OH": "hydroxo"}, "about": "Each species is calculated as one uncharged molecule in vacuum, in its lowest form found, whatever its form in a real solid, liquid or vapour. Molecules are chosen to fill series, and some have never been made.", "series": ["Exchange of OEt in M(OEt)3 with H2O, in the gas", "Exchange of X in LaX3 with H2O, in the gas"], "method": {"program": "The DFT code, in Gaussian basis sets, with all electrons and scalar relativity (X2C).", "structures": "Shapes, conformers and spins were searched with the learned potential OrbMol-v2. The lowest few of each spin were then relaxed in PBE0-D3(BJ), which also gave the harmonic vibrations. That used x2c-TZVPPall on C and H, and the energies' basis on other atoms.", "energies": "Single points on those structures, each with a search for lower electronic states, in x2c-TZVPPall (quadruple zeta from K on) with added diffuse functions, and with no counterpoise correction. Open shells are unrestricted, and so is a singlet where that lowers it. Each species has the spin that is lowest in ωB97M-V, which is the main method. ωB97M(2) is a double hybrid.", "CCSD(T)": "On restricted Hartree–Fock orbitals, in x2c-TZVPPall, plus MP2's change on going to x2c-QZVPPall with added diffuse functions. Hf to Hg instead have cc-pwCVTZ-PP and cc-pwCVQZ-PP, with core potentials. The valence is correlated, with any shells just under it, and the rest is frozen. It isn't extrapolated to a complete basis.", "thermal_terms": "An ideal gas at 1 bar, of rigid rotors with PBE0-D3(BJ)'s unscaled harmonic vibrations. The entropy of modes under about 100 cm⁻¹ is damped by Grimme's formula. Only one conformer counts, so entropies and free energies of floppy molecules are rough. All the methods share these terms, and the spin–orbit shift.", "charges_and_bond_orders": "Intrinsic charges and spin populations come from the DFT code's own form of intrinsic atomic orbitals, and bond orders are Wiberg–Mayer indices in similar orbitals.", "spin_orbit_coupling": "Its shift is that of self-consistent two-component PBE0, in a triple-zeta basis with spin–orbit core potentials on heavy atoms. A light degenerate radical has its first-order lowering instead, and a free F, Cl or Br atom has its hydride's shift plus that lowering (an atom's from the DFT code's built-in PBE atom)."}, "check_against_measurements": "This reaction counts as unchecked, as the check had too few cases like it. On 30 measured exchange enthalpies (nearly all the mean, per ligand, of replacing all of a centre's halides, methyls or hydrides with HF or water), ωB97M-V is off by a mean of 5 kJ/mol (11%), and passes the marks that were set beforehand.", "check_of_the_search": "Of 139 random reactions that were searched again, with 2.5 times the effort and other random starts, 0 of 263 species and 2 of 32 saddles came out over 4 kJ/mol lower. The largest fall in a barrier was 41 kJ/mol (13%). The reaction enthalpies moved by a mean of 0.1 kJ/mol (0.04%). That leaves out 1 whose repeat hadn't ended.", "products_less_reactants": {"enthalpy_at_298_K_kJ_per_mol": {"ωB97M-V": 4.9, "PBE0-D3(BJ)": 8.6, "r²SCAN-D4": 7.9, "ωB97M(2)": 7.0, "CCSD(T)": 8.9}, "agreement": "The 5 values agree on its sign. They span 4 kJ/mol, or 82% of ωB97M-V's.", "its_parts_kJ_per_mol": {"ωB97M-V electronic energy": 4.6, "spin–orbit shift": 0.0, "PBE0-D3(BJ) zero-point energy": 3.7, "heating to 298 K": -3.4}, "PBE0-D3(BJ)_entropy_at_298_K_J_per_mol_K": 18, "ωB97M-V_Gibbs_energy_at_1_bar_kJ_per_mol": {"298 K": -1, "500 K": -7, "700 K": -13}, "D3(BJ)_dispersion's_part_of_PBE0's_value_kJ_per_mol": 4.2}, "barrier": {"path": "One step, in the reactant's spin, in which one molecule of the co-reactant binds to the centre, and passes a hydrogen to the leaving ligand's donor atom. No other mechanism was searched, and one may be faster. Any complex of the two reactants isn't calculated here. Where a Lewis acid meets a base such as NH3 or H2O, the barrier from their complex can be higher by 100 kJ/mol or more.", "search": "It's the lowest found in 48 tries with the learned potential OrbMol-v2, refined in PBE0-D3(BJ). Only the potential's own saddle, which lies close by, was followed downhill to both sides.", "check_against_measurements": "This kind of step is unchecked, as the check had no such case. A check on 9 measured activation energies (of β-hydride elimination from alkyls of B, Al and Ga, and of the decay of SiH4, Si2H6 and GeH4) missed its marks, as only 5 gave a saddle in PBE0. With ωB97M-V added for such saddles, 9 of the same cases give one, and ωB97M-V is off by a mean of 10 kJ/mol (6.3%), and most on Si2H6, whose saddle lies under its products. Its changes between like molecules are 83% off, and too few are clear for a verdict.", "notes": ["The saddle lies below the separate reactants, which first bind to each other.", "In enthalpy the saddle lies below the separate products, so parting those takes more than this barrier."], "from_the_separate_reactants_to_the_saddle_without_tunnelling": {"enthalpy_at_298_K_kJ_per_mol": {"ωB97M-V": -64.5, "PBE0-D3(BJ)": -64.9, "r²SCAN-D4": -65.8, "ωB97M(2)": -64.0, "CCSD(T)": -65.5}, "agreement": "The 5 values agree on its sign. They span 2 kJ/mol, or 3% of ωB97M-V's.", "its_parts_kJ_per_mol": {"ωB97M-V electronic energy": -57.9, "spin–orbit shift": 0.2, "PBE0-D3(BJ) zero-point energy": -2.3, "heating to 298 K": -4.5}, "PBE0-D3(BJ)_entropy_at_298_K_J_per_mol_K": -157, "ωB97M-V_Gibbs_energy_at_1_bar_kJ_per_mol": {"298 K": -18, "500 K": 15, "700 K": 48}, "D3(BJ)_dispersion's_part_of_PBE0's_value_kJ_per_mol": -6.4}, "saddle_in_PBE0-D3(BJ)": {"imaginary_wavenumber_cm⁻¹": 736, "breaking": [{"bond": "O–H", "length_Å": 1.209, "order": 0.41}, {"bond": "La–O", "length_Å": 2.411, "order": 0.45}], "forming": [{"bond": "O–H", "length_Å": 1.21, "order": 0.4}, {"bond": "La–O", "length_Å": 2.449, "order": 0.42}], "moving_hydrogen's_intrinsic_charge_e": 0.38, "centre's_intrinsic_charge_e": 1.33, "atoms_Å": "La 0.000 0.000 0.000; C -1.918 0.416 3.466; C -1.984 1.633 2.569; O -1.051 1.543 1.526; H -2.632 0.497 4.289; H -0.919 0.311 3.896; H -2.151 -0.493 2.906; H -2.998 1.733 2.158; H -1.789 2.538 3.159; C -2.358 -3.374 1.310; C -1.385 -3.242 0.155; O -0.852 -1.960 0.073; H -3.183 -2.668 1.197; H -2.773 -4.383 1.360; H -1.857 -3.164 2.258; H -1.901 -3.493 -0.783; H -0.578 -3.979 0.273; C 4.064 -0.921 0.861; C 3.521 0.008 -0.206; O 2.132 0.074 -0.179; H 5.156 -0.966 0.824; H 3.674 -1.932 0.723; H 3.770 -0.574 1.855; H 3.859 -0.338 -1.194; H 3.947 1.012 -0.066; O -1.371 1.876 -0.773; H -1.369 1.954 0.433; H -1.368 2.715 -1.229"}}, "rates": {"method": "Transition-state theory for this one path, with no tunnelling or recrossing, for a free precursor molecule in 100 Pa of the co-reactant. It's capped where the step or its reverse would outrun the collisions of hard spheres 5 Å across. Where the two bind by over about 90 kJ/mol, most of the precursor can be held as their complex, and reacts more slowly than this. It's the forward rate alone, in the high-pressure limit, so a small molecule at a reactor's pressure can be far slower, and a surface far faster. The rates aren't checked against measurements, and an error of 10 kJ/mol changes one 8-fold at 300 °C. The methods share their entropies, whose error can be tenfold too, and isn't in the spread.", "200 °C": "In every method it's at the cap that the reactants' meeting sets, 10^7.0 per s, so the energies don't limit it.", "300 °C": "In every method it's at the cap that the reactants' meeting sets, 10^6.9 per s, so the energies don't limit it.", "400 °C": {"log10_of_the_rate_per_s": {"ωB97M-V": 6.8, "PBE0-D3(BJ)": 6.8, "r²SCAN-D4": 6.9, "ωB97M(2)": 6.7, "CCSD(T)": 6.9}, "spread_across_methods_in_powers_of_ten": 0.1, "in_ωB97M-V": {"set_by": "the saddle", "ΔH_kJ_per_mol": -63, "log10_of_the_prefactor_of_exp(−ΔH/RT)_per_s": 1.9}}}, "species": [{"species": "La(OEt)3", "name": "triethoxolanthanum", "formula": "C6H15LaO3", "spin": "singlet", "starts_relaxed": {"by the learned potential": 56, "by DFT, until clearly higher": 3}, "in_PBE0-D3(BJ)": {"bonds_to_the_centre": [{"ligand": "OEt", "count": 3, "distances_Å": {"La–O": 2.143}, "bond_order": 1.0, "relaxed_force_constant_N_per_m": 229, "ligand's_intrinsic_charge_e": -0.41}], "angles_degrees": {"O–La–O": [111, 113]}, "centre's_charge_e": {"intrinsic": 1.24, "Bader": 2.15}, "dipole_moment_D": 2.75, "highest_filled_level_eV": -6.98, "orbital_gap_eV": 5.83, "zero_point_energy_kJ_per_mol": 544.5, "entropy_at_298_K_J_per_mol_K": 560, "strongest_harmonic_infrared_bands_[cm⁻¹,km/mol]": [[354, 222], [920, 146], [1165, 1052], [2974, 397], [3117, 242]], "atoms_Å": "La 0.000 0.000 0.000; C -1.637 0.452 3.796; C -1.375 1.582 2.819; O -0.866 1.114 1.613; H -2.048 0.832 4.735; H -0.711 -0.083 4.020; H -2.348 -0.261 3.373; H -2.310 2.132 2.641; H -0.674 2.298 3.271; C -2.149 -3.336 1.381; C -1.281 -3.270 0.140; O -0.801 -1.986 -0.090; H -3.006 -2.666 1.283; H -2.521 -4.350 1.547; H -1.580 -3.030 2.262; H -1.862 -3.611 -0.729; H -0.442 -3.973 0.245; C 3.835 -1.119 1.238; C 3.513 -0.062 0.200; O 2.145 0.051 -0.018; H 4.913 -1.200 1.396; H 3.460 -2.094 0.919; H 3.368 -0.870 2.194; H 4.022 -0.314 -0.742; H 3.924 0.904 0.527"}}, {"species": "H2O", "name": "water", "formula": "H2O", "smiles": "O", "spin": "singlet"}, {"species": "La(OH)(OEt)2", "name": "diethoxo(hydroxo)lanthanum", "formula": "C4H11LaO3", "spin": "singlet", "starts_relaxed": {"by the learned potential": 40, "by DFT, until clearly higher": 3}, "in_PBE0-D3(BJ)": {"bonds_to_the_centre": [{"ligand": "OH", "count": 1, "distances_Å": {"La–O": 2.15}, "bond_order": 1.01, "relaxed_force_constant_N_per_m": 231, "ligand's_intrinsic_charge_e": -0.44}, {"ligand": "OEt", "count": 2, "distances_Å": {"La–O": 2.142}, "bond_order": 1.0, "relaxed_force_constant_N_per_m": 230, "ligand's_intrinsic_charge_e": -0.41}], "angles_degrees": {"O–La–O": [111, 115]}, "centre's_charge_e": {"intrinsic": 1.27, "Bader": 2.18}, "dipole_moment_D": 2.36, "highest_filled_level_eV": -7.04, "orbital_gap_eV": 5.9, "zero_point_energy_kJ_per_mol": 394.4, "entropy_at_298_K_J_per_mol_K": 496, "strongest_harmonic_infrared_bands_[cm⁻¹,km/mol]": [[357, 211], [532, 207], [1164, 475], [1193, 289], [2976, 256]], "atoms_Å": "La 0.000 0.000 0.000; O -1.695 1.201 -0.556; H -2.356 1.871 -0.712; C 3.734 1.859 -0.162; C 3.065 1.120 -1.305; O 1.848 0.568 -0.922; H 3.100 2.677 0.186; H 3.910 1.184 0.678; H 4.693 2.279 -0.474; H 2.918 1.809 -2.148; H 3.736 0.327 -1.665; C 1.986 0.175 3.697; C 0.556 -0.270 3.460; O 0.241 -0.303 2.107; H 2.221 0.193 4.765; H 2.147 1.178 3.295; H 2.685 -0.503 3.203; H -0.129 0.406 3.991; H 0.409 -1.267 3.900"}}, {"species": "EtOH", "name": "ethanol", "formula": "C2H6O", "smiles": "CCO", "spin": "singlet"}], "run_times": ["search over shapes, conformers and spins, with the learned potential OrbMol-v2, 4 runs (3 to 25 atoms): 13 to 206 s each on 4 vCPUs (AMD EPYC).", "PBE0-D3(BJ) relaxations and vibrations, in the DFT code (25 atoms): 814 s on 16 vCPUs (AMD EPYC).", "single points in four functionals, with PBE0's charges and bond orders, in the DFT code, 2 runs (25 to 28 atoms): 167 to 170 s each on 16 vCPUs (AMD EPYC).", "PBE0-D3(BJ) relaxations and vibrations, in the DFT code, 2 runs (3 to 9 atoms): 7 to 13 s each on 4 vCPUs (AMD EPYC).", "single points in four functionals, with PBE0's charges and bond orders, in the DFT code, 2 runs (3 to 9 atoms): 13 to 28 s each on 4 vCPUs (AMD EPYC).", "PBE0-D3(BJ) relaxations and vibrations, in the DFT code (19 atoms): 837 s on 8 vCPUs (AMD EPYC).", "single points in four functionals, with PBE0's charges and bond orders, in the DFT code (19 atoms): 184 s on 8 vCPUs (AMD EPYC).", "PBE0 single points without and with spin–orbit coupling, in the DFT code, 3 runs (19 to 28 atoms): 12 to 28 s each on 8 vCPUs (AMD EPYC).", "CCSD(T) in a triple-zeta basis, and MP2 in a quadruple-zeta one, in the DFT code, 2 runs (25 to 28 atoms): 44 to 46 s each on one H200.", "PBE0 single points without and with spin–orbit coupling, in the DFT code, 2 runs (3 to 9 atoms): 3 to 4 s each on 4 vCPUs (AMD EPYC).", "CCSD(T) in a triple-zeta basis, and MP2 in a quadruple-zeta one, in the DFT code (3 atoms): 3 s on 4 vCPUs (AMD EPYC).", "CCSD(T) in a triple-zeta basis, and MP2 in a quadruple-zeta one, in the DFT code (19 atoms): 480 s on 32 vCPUs (AMD EPYC).", "CCSD(T) in a triple-zeta basis, and MP2 in a quadruple-zeta one, in the DFT code (9 atoms): 7 s on 8 vCPUs (AMD EPYC).", "search for the saddle point, with the learned potential OrbMol-v2 (28 atoms): 716 s on 4 vCPUs (AMD EPYC).", "PBE0-D3(BJ) saddle search and vibrations, in the DFT code (28 atoms): 227 s on 16 vCPUs (AMD EPYC)."]}